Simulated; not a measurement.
{"formula": "Ru(NH3)2(NO)Cl3", "space_group": "P2_1/c", "property": "relaxed structure and formation energy", "method": {"name": "r²SCAN+rVV10", "program": "dft", "known_error": "On molecular and organic crystals with hydrogen in our tests, none with a Hubbard U, it put 14 formation energies 0.1 eV per atom below their measured enthalpies, and made volumes 5% too small, on average. Its competing phases and elements may have used any of our builds. Put on one zero, their energies agreed within 0.13 meV per atom in nine of ten, but about one magnetic run in fifty ended in another state."}, "notes": ["The hull is built from a list of measured and predicted phases of these elements, in the same method. Most of those were relaxed by a learned potential and then loosely by DFT, which in a few left the potential's cell as it was.", "In our tests the cohesive energies of 22 transition metals missed by 0.4 eV per atom on average, and a compound carries its elements' errors in proportion.", "The formation energy leaves out zero-point energy, which matters with so much hydrogen, and in our tests those of compounds rich in N–H bonds lay 0.06 to 0.19 eV per atom below their measured enthalpies.", "The cohesive energy is relative to free atoms, and not to free molecules.", "A label such as N1 counts that element's sites, in the structure's order.", "In a crystal of molecules, the gap in r²SCAN+rVV10 was typically 35 to 45% narrower than by G₀W₀ in our tests."], "structure": {"cell": {"a": 6.633, "b": 11.157, "c": 11.005, "beta": 119.87}, "sites": [["Ru", "4e", 0.1896, 0.2417, 0.3435], ["O", "4e", 0.4653, 0.5774, 0.5938], ["N", "4e", 0.0369, 0.6937, 0.8587], ["N", "4e", 0.332, 0.1129, 0.2676], ["N", "4e", 0.3997, 0.1517, 0.8778], ["H", "4e", 0.003, 0.1074, 0.6301], ["H", "4e", 0.0349, 0.7449, 0.9354], ["H", "4e", 0.2013, 0.6931, 0.8723], ["H", "4e", 0.2064, 0.0545, 0.201], ["H", "4e", 0.4568, 0.0631, 0.3474], ["H", "4e", 0.4031, 0.1519, 0.2137], ["Cl", "4e", -0.001, 0.1243, 0.9214], ["Cl", "4e", 0.1072, 0.6013, 0.2029], ["Cl", "4e", 0.4136, 0.1548, 0.574]], "relaxed_in": "r²SCAN+rVV10", "before_relaxation": {"source": "a calculated one from the Materials Project", "space_group": "P2_1/c", "cell": {"a": 6.794, "b": 11.646, "c": 11.362, "beta": 119.03}, "sites": [["Ru", "4e", 0.1957, 0.2401, 0.3492], ["O", "4e", 0.472, 0.5812, 0.5966], ["N", "4e", 0.0247, 0.695, 0.8472], ["N", "4e", 0.3335, 0.1147, 0.272], ["N", "4e", 0.3984, 0.1551, 0.8799], ["H", "4e", 0.0162, 0.112, 0.6427], ["H", "4e", 0.0201, 0.7436, 0.922], ["H", "4e", 0.1871, 0.6941, 0.8624], ["H", "4e", 0.2242, 0.0956, 0.1725], ["H", "4e", 0.3674, 0.0404, 0.3274], ["H", "4e", 0.4814, 0.1414, 0.2771], ["Cl", "4e", 0.0089, 0.1332, 0.9302], ["Cl", "4e", 0.0903, 0.6037, 0.1959], ["Cl", "4e", 0.4196, 0.1546, 0.5695]]}}, "values": {"formation_energy_eV_per_atom": -0.648, "energy_above_hull_meV_per_atom": 63, "cohesive_energy_eV_per_atom": 3.64, "band_gap_eV": 2.27, "gap_is_direct": true, "least_direct_gap_eV": 2.27, "density_g_per_cm3": 2.55, "volume_Å3_per_atom": 12.61, "magnetic_order": "none", "dimensions_of_bonding": 0, "is_polar": false, "nearest_neighbours_Å": {"N–H": 1.02, "O–N": 1.14, "Ru–N": 1.72, "H–Cl": 2.24, "Ru–Cl": 2.36}, "neighbours": {"Ru": "3 N (1 at 1.72, 1 at 2.10 and 1 at 2.11 Å) and 3 Cl (1 at 2.36, 1 at 2.38 and 1 at 2.41 Å) [RuN₃Cl₃ octahedron, uneven bonds, angles 85 to 95°]", "O": "1 N at 1.14 Å", "N1 and N2": "3 H at 1.02 to 1.03 Å and 1 Ru at 2.10 to 2.11 Å", "N3": "1 O at 1.14 Å and 1 Ru at 1.72 Å (O–N–Ru 176°)", "H1, H3 and H4": "1 N at 1.02 Å, facing 1 Cl at 2.36 to 2.45 Å (N–H···Cl 155 to 169°)", "H2": "1 N at 1.03 Å, facing 1 Cl at 2.24 Å (N–H···Cl 172°)", "H5 and H6": "1 N at 1.02 Å, facing 1 Cl at 2.58 to 2.67 Å (N–H···Cl 143 to 146°)", "Cl1 and Cl3": "1 H at 2.24 to 2.36 Å (bonded to another atom) and 1 Ru at 2.38 to 2.41 Å", "Cl2": "1 Ru at 2.36 Å"}, "lowest_mixture_of_other_formulas": [{"formula": "(NH4)2RuCl6", "space_group": "I4/mmm", "share_of_atoms": 0.455, "formation_energy_eV_per_atom": -0.763, "structure_is_from": "OQMD"}, {"formula": "NH4Cl", "space_group": "P-43m", "share_of_atoms": 0.321, "formation_energy_eV_per_atom": -0.706, "structure_is_from": "the Materials Project"}, {"formula": "N2", "space_group": "P4_2/mnm", "share_of_atoms": 0.107, "formation_energy_eV_per_atom": -0.047, "structure_is_from": "the Materials Project"}, {"formula": "RuO2", "space_group": "P4_2/mnm", "share_of_atoms": 0.107, "formation_energy_eV_per_atom": -1.236, "structure_is_from": "the Materials Project"}, {"formula": "Ru", "share_of_atoms": 0.009}], "energy_above_that_mixture_meV_per_atom": 63}, "notes_on_the_results": {"notes": ["DFT reaches this structure both by itself and after a learned potential has taken the relaxation's first steps. No distortion of lower symmetry was looked for, except any that an order of spins or orbitals brings, so the crystal may be unstable against one.", "The strongest bonds, judged by their lengths, form separate RuON₃H₆Cl₃ groups, and the shortest contact between those is H–Cl at 2.24 Å. Between atoms other than H it is O–O at 2.90 Å.", "The formation energy is relative to hcp Ru, O₂ molecules, N₂ molecules, H₂ molecules and Cl₂ molecules.", "No moments survive from a start with parallel spins.", "The band gap is direct, at Γ. The valence bands are as high at a point near k = (0, 0.22, 0), to within 0.01 eV. Here k is in the reciprocal axes of the conventional cell."]}, "run_times": {"relaxation_and_ground_state": ["The learned potential PET-MAD, first guess at the structure, which DFT may not use (56 atoms): 30 s on 4 vCPUs (AMD EPYC).", "r²SCAN+rVV10 single point, 2 runs (56 atoms, 12 k-points, spin-polarised): 17 to 18 s each on 16 vCPUs (Intel Xeon).", "r²SCAN+rVV10 relaxation, 4 runs (56 atoms): from 8 s (12 k-points, 3 steps) to 70 s (12 k-points, 12 steps) on 16 vCPUs (Intel Xeon), summing to 2.4 min.", "r²SCAN+rVV10 single point with band energies, 2 runs (56 atoms, 12 k-points): 6 s (bands at 15 k-points) and 26 s (bands at 64 k-points) on 16 vCPUs.", "Together these used 59 vCPU-minutes."]}}